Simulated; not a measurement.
{"formula": "NiSc2N2", "space_group": "I4/mmm", "property": "Bader charges", "method": {"name": "r²SCAN, with Bader's analysis of the density", "program": "our DFT code", "known_error": "In our tests on over 100 crystals, our DFT code's and VASP's mean charges of an element differed by 0.01 e in the median, and by about 0.3 e at most, in perchlorates, where our DFT code's match a calculation with all the electrons."}, "notes": ["A Bader charge is not an oxidation state: in a salt it's usually smaller, and in an alloy it also counts how the atoms share the space.", "Our own script averages the atoms' charges, and gives any maximum of the density on a bond between two like atoms of a non-metal or metalloid to those atoms.", "Electrons between the atoms, as in an electride, count as an atom's unless the density has a maximum there."], "values": {"mean_charges_e": {"Ni": -0.13, "Sc": 1.82, "N": -1.75}, "mean_basin_volumes_Å3": {"Ni": 15.9, "Sc": 9.0, "N": 12.3}}, "structure": {"cell": {"a": 3.159, "c": 11.732}, "sites": [["Ni", "2a", 0, 0, 0], ["Sc", "4e", 0, 0, 0.3438], ["N", "4e", 0, 0, 0.1598]], "relaxed_in": "r²SCAN", "starting_structure": "a calculated one from the Alexandria database"}, "ground_state": {"method": "r²SCAN", "program": "our DFT code", "energy_above_hull_meV_per_atom": 135, "magnetic_order": "none"}, "run_times": {"this_property": ["Our DFT code, r²SCAN single point with Bader charges (5 atoms, 1,728 k-points): 12 s on 4 vCPUs (AMD EPYC)."]}}